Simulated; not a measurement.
{"formula": "Sc2CoInC", "space_group": "P4/mmm", "property": "optical response and colour of a metal", "method": {"name": "r²SCAN", "program": "dft", "known_error": "In our tests on 21 metals, its reflectance near 633 nm missed the measured one by 4 percentage points in the median, but by 19 to 28 in copper, TiN and AuAl₂, and in an earlier test by 38 in VN."}, "notes": ["The spectrum is that of independent particles, without local fields or spin–orbit coupling. The free electrons' damping isn't calculated, but taken as 0.1 eV. The transitions between bands are smeared by 0.1 eV, and their lifetimes, which would smooth peaks and dips, are left out.", "A reflectance is a flat surface's at normal incidence, and the colour is that of its mirror reflection in daylight. They and ε are means over polarisations. The film is free-standing and has that mean ε, and the sunlight is AM1.5G. The sphere is far smaller than the wavelength, and a value for a range is a mean over photon energy.", "These are the figures of the magnetic order that is given, and can change much with that order. The plasma energy and colour can be far off if the moments are false.", "The lowest plasmon is taken as the first energy at which ε₁ rises through zero with an ε₂ under 2, or under 5 if that zero is sharp. The strongest peak of energy loss can lie far higher. Over 8 eV ε₁ often grazes zero, so the plasmon can be many eV wide, and another zero could have counted. Its energy hasn't been tested against measurement.", "The remaining notes are on the crystal's structure and ground state.", "r²SCAN puts the magnetic metals Cr, Fe and Co too low in energy beside many of their compounds, so one that has been made can seem unstable, most of all where that element is among its competing phases.", "r²SCAN can give a metal moments that are too large, or that the real one lacks, and can choose the wrong order."], "structure": {"cell": {"a": 4.59, "c": 3.835}, "sites": [["Sc", "2e", 0, 0.5, 0.5], ["Co", "1a", 0, 0, 0], ["In", "1c", 0.5, 0.5, 0], ["C", "1b", 0, 0, 0.5]], "relaxed_in": "r²SCAN", "starting_structure": "a calculated one from the Alexandria database"}, "values": {"unscreened_plasma_energy_of_free_electrons_eV": 2.91, "polarisation_of_plasmon_and_onset": "along c", "lowest_plasmon_eV": 14.39, "interband_onset_eV": null, "reflectance_percent": {"450 nm": 46, "550 nm": 51, "633 nm": 50, "650 nm": 50}, "permittivity_at_633_nm": {"ε1": 3.3, "ε2": 17}, "interband_ε2": {"0.5 eV": 32, "0.75 eV": 20, "1 eV": 26, "1.25 eV": 28, "1.5 eV": 21, "2 eV": 17, "3 eV": 13, "5 eV": 7.1}, "colour_CIELAB": {"L*": 76, "a*": -1, "b*": 3, "C*": 4}, "sunlight_absorbed_by_an_opaque_piece_percent": 48, "daylight_through_a_10_nm_film_percent": 26, "width_of_hyperbolic_range_eV": null, "absorption_of_a_small_sphere_in_water_um2_per_um3": {"400 to 700 nm": 17, "700 to 1350 nm": 5.5}, "mean_interband_ε2_from_800_to_2500_nm": 25}, "ground_state": {"method": "r²SCAN", "program": "dft", "energy_above_hull_meV_per_atom": 83, "magnetic_order": "antiferromagnetic"}, "notes_on_the_results": {"notes": ["The free electrons' plasma energy is 2.91 eV (2.7 across c and 3.2 along c). The plasmon is given for light polarised along c, where the crystal conducts best. That polarisation's ε₁ first rises through zero at 0.93 eV, but with an ε₂ of 19 that is too damped to count as a plasmon. The lowest zero that is sharp, or has little loss, is the plasmon at 14.39 eV.", "Up to 8 eV, the mean ε₂ of the transitions between bands has a local peak of 29 at 1.2 eV. For light polarised along c, the ε₂ of the transitions between bands is already over 1 at 0.3 eV, the lowest energy that is looked at, so no onset is given. A clear window, in which it stays under 1 just above the plasmon, is looked for only where the plasmon lies under 5 eV.", "At 633 nm, by axis, ε is 5.3 + 19i across c and −0.72 + 13i along c. Depending on the polarisation, the reflectance runs from 46 to 54%, a contrast of 8 points.", "The absorption of a small sphere of it in water has no strong, clear peak between 0.5 and 5 eV, but rises to 63 μm² per μm³ by 5 eV. The sphere's plasmon needs ε₁ near −3.5 and a small ε₂.", "From 3.98 eV to 5.69 eV, ε₁ is negative for one polarisation and positive for another, and that is the widest of several such stretches. But to count as hyperbolic it has to be larger in size than ε₂ in both, and no such range is 0.05 eV wide. Within that stretch it comes nearest at 4.60 eV, where ε is −1.2 + 8.6i across c and 1.2 + 7.2i along c.", "The order of its spins splits polarisations that the structure makes alike, so its contrast between polarisations and any hyperbolic range may owe something to that order, and aren't given as values."]}, "run_times": {"this_property": ["r²SCAN single point with independent-particle optics (10 atoms, 560 k-points, 280-point k-mesh for the optics, 137 bands, k·p interpolation between the k-points, spin-polarised): 58 s on 16 vCPUs (AMD EPYC)."]}}